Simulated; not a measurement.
{"formula": "Rb3SrMg2F9", "space_group": "P-3m1", "property": "effective masses", "method": {"name": "r²SCAN without spin–orbit coupling or phonons, as the bare bands' conductivity masses, averaged over each edge's carriers at 300 K", "program": "The DFT code and BoltzTraP2 26.3.1", "known_error": "We have no test on bands as narrow as its holes', whose masses depend strongly on the functional, and whose real carriers often hop as small polarons, while in our tests the electrons' masses of 12 semiconductors were 8% off HSE06's."}, "notes": ["A carrier's mass is the harmonic mean over directions.", "The distance to the next band is the least at one k-point, among the states within 0.1 eV of the edge.", "The remaining notes are on the crystal's structure and ground state.", "The gap of a halide in r²SCAN is typically 25 to 35% too narrow, by our tests."], "values": {"electron_mass_mₑ": 0.49, "electron_masses_by_direction_mₑ": {"in the ab plane": 0.49, "along c": 0.5}, "electron_density_of_states_mass_mₑ": 0.49, "effective_density_of_conduction_states_at_300_K_per_cm3": 8.6e+18, "conduction_bottom_at": "Γ", "distance_to_the_next_conduction_band_eV": 1.92, "hole_mass_mₑ": 6.6, "hole_masses_by_direction_mₑ": {"in the ab plane": 5.9, "along c": 8.6}, "hole_density_of_states_mass_mₑ": 18, "effective_density_of_valence_states_at_300_K_per_cm3": 1.8e+21, "valence_top_at": "A", "distance_to_the_next_valence_band_eV": 0.0}, "structure": {"cell": {"a": 5.988, "c": 7.463}, "sites": [["Rb", "1a", 0, 0, 0], ["Rb", "2d", "1/3", "2/3", 0.3224], ["Sr", "1b", 0, 0, 0.5], ["Mg", "2d", "1/3", "2/3", 0.8506], ["F", "3e", 0.5, 0, 0], ["F", "6i", 0.1799, 0.8201, 0.6928]], "relaxed_in": "r²SCAN", "starting_structure": "a calculated one from the Alexandria database"}, "ground_state": {"method": "r²SCAN", "program": "dft", "energy_above_hull_meV_per_atom": 28, "magnetic_order": "none"}, "notes_on_the_results": {"notes": ["Two bands meet at the valence top, to within 5 meV."]}, "run_times": {"this_property": ["r²SCAN single point with band energies (15 atoms, 36 k-points, bands at 38 k-points): 18 s on 4 vCPUs (Intel Xeon).", "r²SCAN single point with band energies, 4 runs (15 atoms, 36 k-points): from 12 s to 23 s (both of those: bands at 320 k-points) on 16 vCPUs (Intel Xeon), summing to 69 s.", "BoltzTraP2, band interpolation and Boltzmann transport (15 atoms, 10 bands, 493 irreducible k-points): 10 s on 4 vCPUs (AMD EPYC).", "Together these used 20 vCPU-minutes."]}}